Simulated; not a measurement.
{"formula": "ZrO(SO4)", "space_group": "C2/c", "property": "elastic stiffness", "method": {"name": "r²SCAN, from the stresses under strains of about 1% with the atoms relaxed, at 0 K", "program": "dft", "known_error": "In our tests of r²SCAN on semiconductors and insulators without moments, the bulk modulus was typically 6% from the measured one (167 crystals), and the shear modulus 4%, mostly too high (57)."}, "notes": ["The constants are the independent ones, in Voigt's notation, with x along a and y in the plane of a and b.", "The first three moduli are a polycrystal's, as Hill's means of Reuss's and Voigt's bounds, and they give the sound speeds and the Debye temperature. The hydrostatic bulk modulus is a single crystal's, in the limit of zero pressure. The minimum conductivity is Cahill's estimate of what vibrations alone would carry in the same solid fully disordered, at high temperature, and isn't the crystal's.", "An elastically stable crystal can still have unstable vibrations.", "The remaining notes are on the crystal's structure and ground state.", "The gap in r²SCAN is typically 20 to 30% too narrow, by our tests."], "caution": "Some of these results are doubtful; see the notes after them.", "structure": {"cell": {"a": 5.377, "b": 14.482, "c": 9.941, "beta": 91.56}, "sites": [["Zr", "4c", 0.25, 0.25, 0], ["Zr", "4e", 0, 0.0835, 0.25], ["S", "8f", 0.2475, 0.392, 0.4292], ["O", "8f", 0.0009, 0.3497, 0.0845], ["O", "8f", 0.0637, 0.1815, 0.5899], ["O", "8f", 0.2114, 0.1686, 0.1597], ["O", "8f", 0.2209, 0.0672, 0.4347], ["O", "8f", 0.2268, 0.0372, 0.6733]], "relaxed_in": "r²SCAN", "starting_structure": "a calculated one from the Open Quantum Materials Database"}, "values": {"bulk_modulus_GPa": 58.2, "shear_modulus_GPa": 35.4, "young_modulus_GPa": 88.4, "poisson_ratio": 0.25, "elastically_stable": true, "elastic_constants_GPa": {"C11": 112, "C12": 60.3, "C13": 34.3, "C22": 143, "C23": 50.5, "C33": 94.9, "C44": 52.5, "C55": 39.5, "C66": 48.7, "C15": -29.9, "C25": -40.2, "C35": -23.5, "C46": -33.8}, "density_g_per_cm3": 3.49, "hydrostatic_bulk_modulus_GPa": 45.4, "bulk_modulus_bounds_GPa": [45.4, 71.1], "shear_modulus_bounds_GPa": [29.1, 41.8], "universal_anisotropy_index": 2.7, "bulk_over_shear_modulus": 1.64, "young_moduli_along_x_y_z_GPa": [79.4, 86.1, 73.0], "linear_compressibilities_along_x_y_z_per_TPa": [7.81, 5.17, 9.07], "longitudinal_sound_speed_km_per_s": 5.5, "transverse_sound_speed_km_per_s": 3.19, "mean_sound_speed_km_per_s": 3.54, "debye_temperature_K": 439, "minimum_lattice_thermal_conductivity_W_per_m_K": 1.1}, "ground_state": {"method": "r²SCAN", "program": "dft", "energy_above_hull_meV_per_atom": 15, "magnetic_order": "none"}, "notes_on_the_results": {"notes": ["The crystal is so anisotropic that its polycrystal's moduli are only a rough guide.", "The remaining notes are on the crystal's structure and ground state.", "Another structure of this formula, one built by analogy with a form of TiSO₅, in space group Pnma, lies 10 meV per atom below the crystal."]}, "run_times": {"this_property": ["r²SCAN relaxation in a fixed cell for the elastic constants, 9 runs (28 atoms, 48 k-points): from 14 s (5 steps) to 75 s (7 steps) on 16 vCPUs, summing to 4.5 min."]}}